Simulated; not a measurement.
{"property": "capture of carriers at a defect's level", "host": "orthorhombic Si₂N₂O", "formula": "Si2N2O", "space_group": "Cmc2_1", "defect": "P on a site of Si", "symbol": "P_Si", "level": "(+1/0)", "series": ["Capture at the levels of P_Si in orthorhombic Si₂N₂O", "Capture at the (+1/0) level of P_Si in orthorhombic Si₂N₂O, alone and with a neighbouring defect", "Capture at the (+1/0) level of defects on a site of Si in orthorhombic Si₂N₂O", "Capture at the (+1/0) level of P on a cation's site, in several hosts"], "method": "Every value is calculated by DFT, and not measured, in our plane-wave PAW DFT code. Each is under its method's name: the screened hybrid HSE06; DD-r²SCAN, which is r²SCAN with a share of 1/ε∞ = 0.311 of unscreened exact exchange; the middle-range hybrid HISS; or plain r²SCAN, whose gap is too narrow. The cell has 160 sites, on r²SCAN's lattice, with one mean-value k-point and smooth cutoffs centred on 510 eV (HSE06 and HISS) and 540 eV (DD-r²SCAN and r²SCAN). Each charge's start came from a search of many sites, shapes and spins in r²SCAN and HSE06, on an earlier build. HSE06 relaxed those starts. To find two states that a downhill path joins, one charge's structure is then given the other charge and relaxed. Each method relaxed both states at those spins, and followed each along the line through the minima, with closed shells kept unpolarised. Lower electronic states were searched for at both minima's structures, and not at the other points. The points take a looser SCF tolerance than the default, which moved a test's energy by under 0.2 meV. Where the carrier leaves its orbital on the defect, the difference of the two curves is extended as a straight line. Levels have Kumagai and Oba's correction (Phys. Rev. B 89, 195205), and count from that method's own band edges. The ions beyond the cell are added, as a second vibration that a point charge displaces, to the relaxation energies, Huang–Rhys factors, light, barriers and cross-sections. Cross-sections follow Alkauskas, Yan and Van de Walle (Phys. Rev. B 90, 075202), on each method's anharmonic curves. All take HSE06's electron–phonon coupling with the bands within 26 meV of the edge, uncorrected for the cell's charge, and a point charge's Sommerfeld factor at HSE06's harmonic mean mass. That analysis is by our own code. There is no spin–orbit coupling, dispersion term, vibrational entropy or narrowing of the gap by vibrations.", "lab_check": {"result": "This kind missed most of the marks that were set before it was compared with measurements. Only its levels passed. The figures are HSE06's, mostly for Si, Ge and GaN, and no gate oxide or silicon nitride was checked.", "levels": "Passed in HSE06 and DD-r²SCAN, and missed in the other two. 55 of 57 were found, and missed by 0.13 eV on average (10% of the gap), and by up to 0.67. DD-r²SCAN's missed by 0.13, HISS's by 0.18 and r²SCAN's by 0.28. Differences within a host missed by 0.14 eV, which is 90% of their mean size, though those over 0.2 eV had the right sign in 93% of pairs. The only three in oxides (Ga₂O₃ and ZnO) were all about 0.4 eV too shallow (34 to 71% of their depth). HSE06's gaps of GaN and AlN are 8% too narrow, and the other hybrids' 5 to 16% too wide. Oxides' gaps may be further off.", "relaxation_energies": "Missed. 20 were too large by 0.17 eV on average (53% of the measured mean), as an offset and not a factor, and the other hybrids' were larger still. In GaN about 0.07 eV of that comes from how the measured ones are defined. Changes within a host were good to 28%, and those over 0.1 eV had the right sign in 96% of pairs. Ten phonon energies were 37% too low, largely as they leave out the ions beyond the cell.", "light": "Missed. All 16 energies were too low, by 0.45 eV on average (17%; DD-r²SCAN's missed by 12% and HISS's by 11%) and by up to 1.3 in ZnO, though changes over 0.2 eV within a host all had the right sign. Ten widths in GaN were within 11% on average, but their order was unreliable.", "cross_sections": "Missed badly. 30 of 44 got a value. The 16 that release under three times their relaxation energy were off by a median factor of 10, and by up to 10⁵. The other 14 were off by a median factor of about 6,000, and by up to 10¹⁰ or more, nearly all too low, as were all 7 at attractive centres.", "barriers": "Missed. The cross-sections' own had a value for only 11, which missed by 0.02 eV on average, or as much as their size. Of the 16 classical barriers on the curves, 8 were under 0.1 eV, and the rest were 0.12 to 2.3 eV. So a high barrier or a small cross-section here doesn't show that the real capture is slow."}, "known_error": "A random sample, of 69 levels of 25 defects, was repeated in HSE06 in a cell about twice as large, at one k-point. In gaps over 2 eV the levels moved by 0.3% of the gap on average, the relaxation energies by 1.5% of their mean and the barriers by 5% of theirs. In narrower gaps those were 1.3%, 7% and 27%, the last mostly in a few cases. Cross-sections typically moved under twofold, but at worst by over 10⁵ (in Ge). By the later, fuller set of those repeats, about one in nine distances between the minima, and one in seven Huang–Rhys factors, moved by 10% or more. Searching 26 crossings in all coordinates changed their barriers by about 20% of their mean, and lowered 5 by over 0.1 eV. In a small cell, VASP's HSE06 repeated 172 sums of the two relaxation energies to 0.3% of their mean in the wider gaps, and to 0.5% in the narrower. In one more it ended in another electronic state, and was 55% higher. A barrier that rests on an extended curve is rough. Searching 61 defects again, with three times the random moves, found a lower state at 7 of their 183 stable charges (4%).", "definitions": "Q is the mass-weighted distance along the straight line from the higher charge's minimum (x = 0) to the lower's (x = 1). A charge's relaxation energy is its energy at the other's structure above its own minimum. Its phonon energy is from the cell's curvature along Q about that minimum, and its Huang–Rhys factor counts the phonons in its relaxation. A barrier on the curves is the least classical energy at which the two states meet, with the carrier at its band's edge. Tunnelling or a crossing off the line can make a real activation energy far lower, and a repulsive centre's field adds to it. Marcus's is (released − λ)²/4λ, for the mean relaxation energy λ, where the two are within twofold. A capture is inverted if it releases more than the final charge's relaxation energy. Light's energies are vertical ones, between the level and that band's edge. They're given where they lie in the gap and both charges keep the carrier on the defect, and don't show that it glows. A width is at half height, for a Gaussian. It takes one vibration along the line for all those in the cell, and so is narrower than they would give wherever soft and stiff ones both take part. A cross-section is for direct capture by many phonons alone, into one final structure, and is the coefficient over √(3kT/m), with the density-of-states mass. It leaves out capture through excited or hydrogen-like states, other vibrations, Auger capture and light, so a real one can be far larger. The carrier is taken to be in its band, though many oxides trap holes by themselves. A host's atom between the sites, with an empty site beside it, has sometimes just swung aside by about 1 Å, with its bonds whole. A small v is a vacancy.", "notes_with_values_in_HSE06_unless_they_name_another_method": ["Some of these results are doubtful; see the notes after them."], "band_gap_eV": {"HSE06": 6.6, "DD-r²SCAN": 8.05, "HISS": 7.43, "r²SCAN": 5.63}, "level_above_valence_band_eV": {"HSE06": 5.39, "DD-r²SCAN": 6.3, "HISS": 6.08, "r²SCAN": 4.61}, "distance_between_the_minima_u½Å": {"HSE06": 3.13, "DD-r²SCAN": 3.01, "HISS": 3.02, "r²SCAN": 3.13}, "longest_move_of_an_atom_Å": {"HSE06": 0.53, "DD-r²SCAN": 0.49, "HISS": 0.5, "r²SCAN": 0.53}, "part_of_each_relaxation_energy_from_ions_beyond_the_cell_eV": 0.24, "states": [{"charge": 1, "net_spin_μB": 0, "structure_in_HSE06": "One P lies on a 4-fold site of Si, with 1 O at 1.55 Å and 3 N at 1.64 Å.", "relaxation_energy_eV": {"HSE06": 2.84, "DD-r²SCAN": 2.94, "HISS": 2.98, "r²SCAN": 2.74}, "phonon_energy_meV": {"HSE06": 50, "DD-r²SCAN": 53, "HISS": 53, "r²SCAN": 50}, "Huang_Rhys_factor": {"HSE06": 54.0, "DD-r²SCAN": 53.0, "HISS": 53.0, "r²SCAN": 52.0}}, {"charge": 0, "net_spin_μB": 1, "relaxation_is_a_rough_one_from_an_extended_curve_in": "HSE06, DD-r²SCAN, HISS and r²SCAN", "relaxation_energy_eV": {"HSE06": 2.31, "DD-r²SCAN": 2.55, "HISS": 2.54, "r²SCAN": 2.19}, "phonon_energy_meV": {"HSE06": 49, "DD-r²SCAN": 52, "HISS": 52, "r²SCAN": 48}, "Huang_Rhys_factor": {"HSE06": 44.0, "DD-r²SCAN": 47.0, "HISS": 46.0, "r²SCAN": 42.0}}], "electron_capture": {"reaction": "P_Si(+1) + e⁻ → P_Si(0)", "centre": "attractive", "energy_released_eV": {"HSE06": 1.21, "DD-r²SCAN": 1.74, "HISS": 1.35, "r²SCAN": 1.02}, "barrier_rests_on_an_extended_curve_in": "HSE06, DD-r²SCAN, HISS and r²SCAN", "barrier_on_the_curves_eV": {"DD-r²SCAN": 0.08}, "Marcus's_barrier_eV": {"HSE06": 0.18, "DD-r²SCAN": 0.09, "HISS": 0.18, "r²SCAN": 0.21}, "absorbed_light_that_frees_the_carrier_eV": {"HSE06": 4.05, "DD-r²SCAN": 4.68, "HISS": 4.33, "r²SCAN": 3.76}, "doubts_on_the_cross_section": "An attractive centre often captures much faster through its hydrogen-like states.", "direct_multiphonon_cross_section_at_300_K_cm²": {"HSE06": 4.1e-15, "DD-r²SCAN": 7.5e-14, "HISS": 3.7e-15, "r²SCAN": 1.2e-15}, "its_range_among_the_hybrids_in_decades": 1.3, "in_HSE06": {"coupling_eV_per_u½Å": 0.069, "coupling_taken_at": "P_Si(0)", "Sommerfeld_factor_at_300_K": 18.0, "coefficient_at_300_K_cm³_per_s": 7e-08, "cross_section_cm²": {"150 K": 1.7e-15, "450 K": 8.4e-15}, "its_activation_energy_near_300_K_eV": 0.05}}, "hole_capture": {"reaction": "P_Si(0) + h⁺ → P_Si(+1)", "centre": "neutral", "energy_released_eV": {"HSE06": 5.39, "DD-r²SCAN": 6.3, "HISS": 6.08, "r²SCAN": 4.61}, "Marcus's_barrier_eV": {"HSE06": 0.77, "DD-r²SCAN": 1.16, "HISS": 1.0, "r²SCAN": 0.47}, "emitted_light_eV": {"HSE06": 2.55, "DD-r²SCAN": 3.37, "HISS": 3.1, "r²SCAN": 1.87}, "its_width_at_0_K_eV": {"HSE06": 0.86, "DD-r²SCAN": 0.89, "HISS": 0.9, "r²SCAN": 0.83}, "direct_multiphonon_cross_section_at_300_K_cm²": {"HSE06": 1.8e-22, "DD-r²SCAN": "under 1e-24", "HISS": "under 1e-24", "r²SCAN": 1.2e-19}, "in_HSE06": {"coupling_eV_per_u½Å": 0.048, "coupling_taken_at": "P_Si(0)", "Sommerfeld_factor_at_300_K": 1.0, "coefficient_at_300_K_cm³_per_s": 1.4e-15, "cross_section_cm²": {"150 K": 3.8e-23, "450 K": 1.5e-21}, "its_activation_energy_near_300_K_eV": 0.11}}, "agreement_between_methods": {"the_level_lies": {"in the gap's upper half": "HSE06, DD-r²SCAN, HISS and r²SCAN"}, "the_lower_barrier_on_the_curves_is": {"the electron's": "HSE06, DD-r²SCAN, HISS and r²SCAN"}, "the_electron's_capture_is": {"not inverted": "HSE06, DD-r²SCAN, HISS and r²SCAN"}, "the_hole's_capture_is": {"inverted": "HSE06, DD-r²SCAN, HISS and r²SCAN"}, "range_of_λ_among_the_hybrids_as_percent_of_its_mean": 7}, "atoms_in_HSE06": {"orbital_that_takes_the_carrier": "By Löwdin's projections at x = 0.4 and one k-point, which can make like atoms differ, it has 41% on P1 (mostly p), 14% on N1 (mostly p), 9% on O1 (mostly p) and 5% on Si2 (mostly p), and 3% on the half of the atoms that is furthest from the defect.", "bonds_and_near_distances_that_change_most_Å_from_+1_to_0": ["N1–P1 1.635 → 1.810", "O1–P1 1.553 → 1.688", "N3–P1 1.642 → 1.732", "Si1–N1 1.780 → 1.710", "N1–Si3 1.773 → 1.708", "N2–P1 1.640 → 1.702"], "columns": "atom | place at x = 0, in Å from the defect's middle | move to x = 1, in Å | moments at x = 0 and 1, in μB | Bader charges likewise", "nearest_atoms": ["P1 | 0.00 0.00 0.00 | -0.17 0.11 -0.05 | 0.00 0.42 | 3.70 2.79", "O1 | -1.51 0.29 0.20 | -0.16 -0.03 0.50 | 0.00 0.16 | -1.65 -1.59", "N1 | 0.36 -0.13 -1.59 | 0.20 -0.10 -0.08 | 0.00 0.19 | -2.31 -2.21", "N2 | 0.84 1.21 0.72 | 0.01 0.01 0.02 | 0.00 0.05 | -2.31 -2.30", "N3 | 0.35 -1.43 0.73 | -0.07 0.04 -0.04 | 0.00 0.01 | -2.32 -2.29", "Si1 | -0.04 -1.65 -2.42 | 0.06 0.01 -0.03 | 0.00 0.03 | 3.24 3.24", "Si2 | 1.26 1.10 2.44 | -0.01 -0.01 -0.01 | 0.00 0.01 | 3.24 3.23", "Si3 | 1.28 1.14 -2.42 | 0.04 -0.04 -0.02 | 0.00 0.03 | 3.24 3.24"]}, "curves_in_HSE06": {"columns": "x | Q in u½Å | the cell's energy in eV above its own minimum, of P_Si(+1) | of P_Si(0). Brackets mark a point that the curve leaves out, as one charge's electrons are changing their state there or before it, and a dash one that wasn't obtained.", "points": ["-0.88 | -2.75 | 2.621 | (3.849)", "-0.66 | -2.06 | 1.416 | (2.661)", "-0.44 | -1.38 | 0.613 | (1.870)", "-0.22 | -0.69 | 0.150 | (1.412)", "0.00 | 0.00 | 0.000 | (1.251)", "0.20 | 0.63 | 0.115 | (1.167)", "0.40 | 1.25 | 0.450 | 0.817", "0.60 | 1.88 | 0.989 | 0.410", "0.80 | 2.51 | 1.712 | 0.110", "1.00 | 3.13 | 2.600 | 0.000", "1.23 | 3.85 | 3.777 | 0.149", "1.46 | 4.57 | 5.089 | 0.593", "1.71 | 5.36 | 6.591 | 1.380", "1.99 | 6.24 | (8.245) | 2.563"]}, "host_crystal": {"primitive_cell_Å": ["0.0000 0.0000 4.8559", "4.4423 2.7505 0.0000", "-4.4423 2.7505 0.0000"], "supercell_matrix": [[-2, 2, 1], [-2, -2, -1], [0, -2, 1]], "nearest_image_Å": 13.5, "means_over_directions_in_r²SCAN": {"optical_permittivity": 3.21, "static_permittivity": 5.98, "mean_longitudinal_optical_phonon_meV": 130}, "masses_of_one_band_and_valley_in_HSE06": {"electron": {"density_of_states": 0.46, "harmonic_mean": 0.46}, "hole": {"density_of_states": 2.3, "harmonic_mean": 2.3}}}, "notes_on_the_results": {"notes_with_values_in_HSE06_unless_they_name_another_method": ["P_Si(0) is never the lowest charge (a negative U), by at least 0.73 eV: +1 and -1 are equal at 4.66 eV from the valence band's edge.", "In DD-r²SCAN and HISS the carrier changes its orbital on the defect between the minima. The curves keep to one orbital, so barriers beyond that change are less sure."]}, "run_times": ["HSE06 relaxation and search for lower electronic states in our DFT code, 3 runs (160 atoms): 17 to 19 s each on one H100.", "HSE06 in our DFT code: both charges' relaxations, the points of both curves, and the searches for lower electronic states (160 atoms): 143 s on one H100.", "HSE06 relaxation of the perfect supercell, and band edges in the primitive cell, in our DFT code (160 atoms): 15 s on one H200.", "HSE06 electron–phonon couplings with the band edges in our DFT code (160 atoms): 80 s on one H100.", "DD-r²SCAN in our DFT code: both charges' relaxations, the points of both curves, and the searches for lower electronic states (160 atoms): 203 s on one H100.", "DD-r²SCAN relaxation of the perfect supercell, and band edges in the primitive cell, in our DFT code (160 atoms): 26 s on one H200.", "HISS in our DFT code: both charges' relaxations, the points of both curves, and the searches for lower electronic states (160 atoms): 197 s on one H100.", "HISS relaxation of the perfect supercell, and band edges in the primitive cell, in our DFT code (160 atoms): 36 s on one H200.", "r²SCAN in our DFT code: both charges' relaxations, the points of both curves, and the searches for lower electronic states (160 atoms): 564 s on 32 vCPUs (AMD EPYC 9755).", "r²SCAN relaxation of the perfect supercell, and band edges in the primitive cell, in our DFT code (160 atoms): 18 s on 32 vCPUs (AMD EPYC)."]}